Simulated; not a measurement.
{"formula": "TcRu", "space_group": "P-6m2", "property": "orbital make-up of the electronic states", "method": {"name": "r²SCAN, with Löwdin's projections of the states", "program": "our DFT code", "known_error": "In our tests on 61 crystals, our DFT code and VASP agreed within 0.05 eV on a centre and 1 point on a share nine times in ten, but another choice of orbitals often changes a share by 10 to 60% of itself, and typically moves a centre by 0.1 eV, or by 0.3 for an early metal's d and 0.7 for a metal's p."}, "notes": ["Our DFT code projects the states on free atoms' orbitals, made orthogonal by Löwdin's method, and our own script averages over energy, so counts and shares are approximate.", "A shell's centre is the mean energy of the middle 80% of its filled states, over all its element's atoms, and its marks are the means around their 10% and 90% points. Its count includes its share of the bonds, so a formally empty shell has one too.", "Energies are from the Fermi level, and states are counted down to −12 eV. A shell may have gaps between its marks, so its centre is a mean and needn't be a level. Weight in a distant band can pull a mark far out, and the centre too.", "Densities of states are of both spins, and are converged to about 5%, except beside narrow peaks and in dips. Those at the Fermi level are averaged over about 0.1 eV, so beside a steep edge they take in its tail.", "The rest of the states lies in shells that aren't named, such as most elements' outer s, or in no orbital, as between the atoms. Most metals' empty p shells aren't projected on, so their neighbours' counts and shares take in part of that weight."], "values": {"filled_shells": {"Tc 4d": {"electrons_per_atom": 6.0, "centre_eV": -2.9, "lower_mark_eV": -5.4, "upper_mark_eV": -0.7}, "Ru 4d": {"electrons_per_atom": 7.2, "centre_eV": -3.07, "lower_mark_eV": -5.4, "upper_mark_eV": -0.9}}, "states_at_the_fermi_level_per_eV_per_atom": 0.83, "mean_states_per_eV_per_atom_in_ranges_from_the_fermi_level": {"−1.5 to 0 eV": 1.13, "−0.3 to 0 eV": 0.84, "0 to 0.3 eV": 0.8, "0 to 1.5 eV": 0.79}, "shares_at_the_fermi_level_percent": {"Tc 4d": 51, "Ru 4d": 40, "the rest": 10}, "states_at_the_fermi_level_per_eV_per_atom_of_its_element": {"Tc 4d": 0.84, "Ru 4d": 0.65}}, "structure": {"cell": {"a": 2.722, "c": 4.306}, "sites": [["Tc", "1a", 0, 0, 0], ["Ru", "1d", "1/3", "2/3", 0.5]], "relaxed_in": "r²SCAN", "starting_structure": "a calculated one from the Materials Project"}, "ground_state": {"method": "r²SCAN", "program": "our DFT code", "energy_above_hull_meV_per_atom": 15, "magnetic_order": "none"}, "notes_on_the_results": {"notes": ["Within 1.5 eV of the Fermi level the density of states, per eV and atom and averaged over about 0.1 eV, is highest (1.52) at −1.10 eV. It stays above half of that from −2.88 to +0.47 eV, which reaches beyond those 1.5 eV. Within 1.5 eV of the Fermi level it is lowest (0.73) at +1.10 eV.", "The remaining notes are on the crystal's structure and ground state.", "The crystal lies 15 meV per atom above another structure of this formula, one from OQMD in space group Pmma."]}, "run_times": {"this_property": ["Our DFT code, r²SCAN single point with density of states (2 atoms, 1,800 k-points, 11,760-point k-mesh for the density of states): 8 s on 4 vCPUs (AMD EPYC)."]}}